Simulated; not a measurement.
{"formula": "YMnRuSi2", "space_group": "I-4m2", "property": "magnetic ground state among collinear orders", "method": {"name": "r²SCAN", "program": "dft", "known_error": "On metals of V to Ni other than oxides and halides in our tests, it told rightly whether a magnet has a net moment or is an antiferromagnet in 82 of 96, made strong magnets' net moments 14% too large on average, and gave moments to 13 of 22 that have no magnetic order. Its competing phases and elements may have used one too. Put on one zero, their energies agreed within 0.13 meV per atom in nine of ten, but about one magnetic run in fifty ended in another state."}, "notes": ["The moments are spins alone, and a site's is that within a sphere whose radius is about 0.4 of its atom's shortest bond.", "The polarisation is averaged over about 0.1 eV.", "Moments that are too large can reverse the polarisation's sign, as they do in iron.", "In our tests r²SCAN made most magnetic metals' net moments too large, a few by over half. A weak moment can be several times too large, and even a large one may not be real."], "caution": "Some of these results are doubtful; see the notes after them.", "values": {"magnetic_order": "ferromagnetic", "kind_of_order_is_decided_in_this_method": true, "net_moment_μB_per_formula_unit": 2.78, "magnetisation_T": 0.4, "site_moments_μB": {"Y": -0.08, "Mn": 2.99, "Si": -0.06}, "spin_polarisation_at_fermi_level_percent": 36, "list_of_orders": [{"order": "parallel spins", "energy_meV_per_magnetic_atom": 0}, {"order": "spins opposed in none of the Mn–Mn pairs at 3.98 Å and half at 5.87 Å", "energy_meV_per_magnetic_atom": 30}, {"order": "spins opposed in none of the Mn–Mn pairs at 3.98 Å and all at 5.87 Å", "energy_meV_per_magnetic_atom": 89}, {"order": "spins opposed in half of the Mn–Mn pairs at 3.98 Å and half at 5.87 Å", "energy_meV_per_magnetic_atom": 114}, {"order": "spins opposed in all of the Mn–Mn pairs at 3.98 Å and half at 5.87 Å", "energy_meV_per_magnetic_atom": 175}]}, "structure": {"cell": {"a": 3.979, "c": 10.292}, "sites": [["Y", "2a", 0, 0, 0], ["Mn", "2c", 0, 0.5, 0.25], ["Ru", "2d", 0, 0.5, 0.75], ["Si", "4e", 0, 0, 0.3806]], "relaxed_in": "r²SCAN", "starting_structure": "a calculated one from the Open Quantum Materials Database"}, "ground_state": {"method": "r²SCAN", "program": "dft", "energy_above_hull_meV_per_atom": 0}, "notes_on_the_results": {"notes": ["By their coarse meshes of k-points, the list's energies can be several meV off.", "This is the lowest state found from six collinear starts. The list's distances and energies, per Mn, are from rougher runs with fewer k-points, on the structure relaxed from parallel spins. With the two compared states relaxed and with the full k-points, the best other state lies 30 meV per Mn higher. The best other state turns over less often than the simplest orders do, as with two layers up and two down. Against parallel spins, one of the simplest lies at +87 meV per Mn with the full k-points, and any that had only a rougher run may lie lower. The list leaves out the state without moments, which lies at +1310."]}}